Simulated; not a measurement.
{"series": "dissociative adsorption, as the crystal changes (reaction: NH₃(g) → NH₂* + H*; face: (000-1)-2×2 with metal adatoms; cover of the other sites: none; site: an adatom and the nearest rest atom)", "what_changes": "the crystal", "about": "These values are gathered from the members' own records, and the series may have further members that aren't given here. A pair of members is compared in the methods that have both. The methods disagree on it if two put it in opposite orders, each by more than any stated margin, and it's otherwise too close to tell if one is within that margin. Signs are counted likewise. A percentage is null where the mean size is within the margin. Agreement between methods doesn't show that they're right.", "quantities": [{"quantity": "the barrier from the lowest earlier minimum on the surface to the saddle, in eV", "methods_and_checks": ["Plane-wave PAW DFT on slabs in the DFT code, with no zero-point terms. A learned potential proposed the structures, r²SCAN+rVV10 converged them, and any other method is a single point on those. This sort of step missed our check against measurements. Against 3 measured activation energies of hydrides' and HCl's sticking on Si(001) and Ge(001), with zero-point terms added and the lowest of our mechanisms for each, r²SCAN+rVV10 was off by 0.33 eV on average (98% of their mean size), and too low in each. On the same structures the error was 0.26 eV (77%) in HSE06-D3(BJ), 0.21 eV (62%) in rev-vdW-DF2, 0.19 eV (57%) in RPBE. An apparent activation energy of sticking is only a rough measure of the saddle's energy from the gas. RPBE has no dispersion term, so can put a state that dispersion binds, as it does a large adsorbed molecule, far too high. The methods' agreement is therefore also counted without it."], "members": [{"member": "AlN, at an adatom and the nearest rest atom (bare Al and bare N)", "r²SCAN+rVV10": 0.4, "HSE06-D3(BJ)": 0.38, "rev-vdW-DF2": 0.29, "RPBE": 0.43, "ωB97M-V": 0.49}, {"member": "GaN, at an adatom and the nearest rest atom (bare Ga and bare N)", "r²SCAN+rVV10": 0.22, "HSE06-D3(BJ)": 0.23, "rev-vdW-DF2": 0.13, "RPBE": 0.21}, {"member": "InN, at an adatom and the nearest rest atom (bare In and bare N)", "r²SCAN+rVV10": 0.15, "HSE06-D3(BJ)": 0.17, "rev-vdW-DF2": 0.12, "RPBE": 0.17}], "agreement": {"margin": 0.03, "all methods but RPBE": {"on_each_member's_sign": {"agree": 3, "disagree": 0}, "on_each_pair's_order": {"agree": 2, "disagree": 0, "too_close_to_tell": 1}}, "all methods": {"on_each_member's_sign": {"agree": 3, "disagree": 0}, "on_each_pair's_order": {"agree": 2, "disagree": 0, "too_close_to_tell": 1}}, "HSE06-D3(BJ) against r²SCAN+rVV10": {"on_each_member's_sign": {"agree": 3, "disagree": 0}, "on_each_pair's_order": {"agree": 3, "disagree": 0}, "mean_difference": 0.00333, "mean_absolute_difference_as_percent_of_the_mean_size": 6.5, "mean_absolute_difference_in_changes_between_members_as_percent_of_their_mean_size": 16.0}, "rev-vdW-DF2 against r²SCAN+rVV10": {"on_each_member's_sign": {"agree": 3, "disagree": 0}, "on_each_pair's_order": {"agree": 2, "disagree": 0, "too_close_to_tell": 1}, "mean_difference": -0.0767, "mean_absolute_difference_as_percent_of_the_mean_size": 29.9, "mean_absolute_difference_in_changes_between_members_as_percent_of_their_mean_size": 32.0}, "RPBE against r²SCAN+rVV10": {"on_each_member's_sign": {"agree": 3, "disagree": 0}, "on_each_pair's_order": {"agree": 3, "disagree": 0}, "mean_difference": 0.0133, "mean_absolute_difference_as_percent_of_the_mean_size": 7.8, "mean_absolute_difference_in_changes_between_members_as_percent_of_their_mean_size": 16.0}}}, {"quantity": "the largest rise on the whole way from the reactants to the products, any desorption included, in eV", "methods_and_checks": ["Plane-wave PAW DFT on slabs in the DFT code, with no zero-point terms. A learned potential proposed the structures, r²SCAN+rVV10 converged them, and any other method is a single point on those. This sort of step missed our check against measurements. Against 3 measured activation energies of hydrides' and HCl's sticking on Si(001) and Ge(001), with zero-point terms added and the lowest of our mechanisms for each, r²SCAN+rVV10 was off by 0.33 eV on average (98% of their mean size), and too low in each. On the same structures the error was 0.26 eV (77%) in HSE06-D3(BJ), 0.21 eV (62%) in rev-vdW-DF2, 0.19 eV (57%) in RPBE. An apparent activation energy of sticking is only a rough measure of the saddle's energy from the gas. RPBE has no dispersion term, so can put a state that dispersion binds, as it does a large adsorbed molecule, far too high. The methods' agreement is therefore also counted without it."], "members": [{"member": "AlN, at an adatom and the nearest rest atom (bare Al and bare N)", "r²SCAN+rVV10": 0.4, "HSE06-D3(BJ)": 0.38, "rev-vdW-DF2": 0.29, "RPBE": 0.43, "ωB97M-V": 0.49}, {"member": "GaN, at an adatom and the nearest rest atom (bare Ga and bare N)", "r²SCAN+rVV10": 0.22, "HSE06-D3(BJ)": 0.23, "rev-vdW-DF2": 0.13, "RPBE": 0.21}, {"member": "InN, at an adatom and the nearest rest atom (bare In and bare N)", "r²SCAN+rVV10": 0.15, "HSE06-D3(BJ)": 0.17, "rev-vdW-DF2": 0.12, "RPBE": 0.17}], "agreement": {"margin": 0.03, "all methods but RPBE": {"on_each_member's_sign": {"agree": 3, "disagree": 0}, "on_each_pair's_order": {"agree": 2, "disagree": 0, "too_close_to_tell": 1}}, "all methods": {"on_each_member's_sign": {"agree": 3, "disagree": 0}, "on_each_pair's_order": {"agree": 2, "disagree": 0, "too_close_to_tell": 1}}, "HSE06-D3(BJ) against r²SCAN+rVV10": {"on_each_member's_sign": {"agree": 3, "disagree": 0}, "on_each_pair's_order": {"agree": 3, "disagree": 0}, "mean_difference": 0.00333, "mean_absolute_difference_as_percent_of_the_mean_size": 6.5, "mean_absolute_difference_in_changes_between_members_as_percent_of_their_mean_size": 16.0}, "rev-vdW-DF2 against r²SCAN+rVV10": {"on_each_member's_sign": {"agree": 3, "disagree": 0}, "on_each_pair's_order": {"agree": 2, "disagree": 0, "too_close_to_tell": 1}, "mean_difference": -0.0767, "mean_absolute_difference_as_percent_of_the_mean_size": 29.9, "mean_absolute_difference_in_changes_between_members_as_percent_of_their_mean_size": 32.0}, "RPBE against r²SCAN+rVV10": {"on_each_member's_sign": {"agree": 3, "disagree": 0}, "on_each_pair's_order": {"agree": 3, "disagree": 0}, "mean_difference": 0.0133, "mean_absolute_difference_as_percent_of_the_mean_size": 7.8, "mean_absolute_difference_in_changes_between_members_as_percent_of_their_mean_size": 16.0}}}, {"quantity": "the saddle's energy from the gas, in eV", "methods_and_checks": ["Plane-wave PAW DFT on slabs in the DFT code, with no zero-point terms. A learned potential proposed the structures, r²SCAN+rVV10 converged them, and any other method is a single point on those. This sort of step missed our check against measurements. Against 3 measured activation energies of hydrides' and HCl's sticking on Si(001) and Ge(001), with zero-point terms added and the lowest of our mechanisms for each, r²SCAN+rVV10 was off by 0.33 eV on average (98% of their mean size), and too low in each. On the same structures the error was 0.26 eV (77%) in HSE06-D3(BJ), 0.21 eV (62%) in rev-vdW-DF2, 0.19 eV (57%) in RPBE. An apparent activation energy of sticking is only a rough measure of the saddle's energy from the gas. RPBE has no dispersion term, so can put a state that dispersion binds, as it does a large adsorbed molecule, far too high. The methods' agreement is therefore also counted without it."], "members": [{"member": "AlN, at an adatom and the nearest rest atom (bare Al and bare N)", "r²SCAN+rVV10": -1.5, "HSE06-D3(BJ)": -1.52, "rev-vdW-DF2": -1.42, "RPBE": -0.99, "ωB97M-V": -1.4}, {"member": "GaN, at an adatom and the nearest rest atom (bare Ga and bare N)", "r²SCAN+rVV10": -1.25, "HSE06-D3(BJ)": -1.27, "rev-vdW-DF2": -1.13, "RPBE": -0.67}, {"member": "InN, at an adatom and the nearest rest atom (bare In and bare N)", "r²SCAN+rVV10": -1.02, "HSE06-D3(BJ)": -1.03, "rev-vdW-DF2": -0.89, "RPBE": -0.44}], "agreement": {"margin": 0.03, "all methods but RPBE": {"on_each_member's_sign": {"agree": 3, "disagree": 0}, "on_each_pair's_order": {"agree": 3, "disagree": 0}}, "all methods": {"on_each_member's_sign": {"agree": 3, "disagree": 0}, "on_each_pair's_order": {"agree": 3, "disagree": 0}}, "HSE06-D3(BJ) against r²SCAN+rVV10": {"on_each_member's_sign": {"agree": 3, "disagree": 0}, "on_each_pair's_order": {"agree": 3, "disagree": 0}, "mean_difference": -0.0167, "mean_absolute_difference_as_percent_of_the_mean_size": 1.3, "mean_absolute_difference_in_changes_between_members_as_percent_of_their_mean_size": 2.1}, "rev-vdW-DF2 against r²SCAN+rVV10": {"on_each_member's_sign": {"agree": 3, "disagree": 0}, "on_each_pair's_order": {"agree": 3, "disagree": 0}, "mean_difference": 0.11, "mean_absolute_difference_as_percent_of_the_mean_size": 8.8, "mean_absolute_difference_in_changes_between_members_as_percent_of_their_mean_size": 10.4}, "RPBE against r²SCAN+rVV10": {"on_each_member's_sign": {"agree": 3, "disagree": 0}, "on_each_pair's_order": {"agree": 3, "disagree": 0}, "mean_difference": 0.557, "mean_absolute_difference_as_percent_of_the_mean_size": 44.3, "mean_absolute_difference_in_changes_between_members_as_percent_of_their_mean_size": 14.6}}}, {"quantity": "the adsorption energy, in eV", "methods_and_checks": ["Plane-wave PAW DFT on slabs in the DFT code, with no zero-point terms. A learned potential proposed the structures, r²SCAN+rVV10 converged them, and any other method is a single point on those. This sort of step missed our check against measurements. Against 3 measured activation energies of hydrides' and HCl's sticking on Si(001) and Ge(001), with zero-point terms added and the lowest of our mechanisms for each, r²SCAN+rVV10 was off by 0.33 eV on average (98% of their mean size), and too low in each. On the same structures the error was 0.26 eV (77%) in HSE06-D3(BJ), 0.21 eV (62%) in rev-vdW-DF2, 0.19 eV (57%) in RPBE. An apparent activation energy of sticking is only a rough measure of the saddle's energy from the gas. RPBE has no dispersion term, so can put a state that dispersion binds, as it does a large adsorbed molecule, far too high. The methods' agreement is therefore also counted without it."], "members": [{"member": "AlN, at an adatom and the nearest rest atom (bare Al and bare N)", "r²SCAN+rVV10": -1.9, "HSE06-D3(BJ)": -1.91, "rev-vdW-DF2": -1.71, "RPBE": -1.43, "ωB97M-V": -1.9}, {"member": "GaN, at an adatom and the nearest rest atom (bare Ga and bare N)", "r²SCAN+rVV10": -1.48, "HSE06-D3(BJ)": -1.5, "rev-vdW-DF2": -1.26, "RPBE": -0.89}, {"member": "InN, at an adatom and the nearest rest atom (bare In and bare N)", "r²SCAN+rVV10": -1.18, "HSE06-D3(BJ)": -1.2, "rev-vdW-DF2": -1.01, "RPBE": -0.61}], "agreement": {"margin": 0.03, "all methods but RPBE": {"on_each_member's_sign": {"agree": 3, "disagree": 0}, "on_each_pair's_order": {"agree": 3, "disagree": 0}}, "all methods": {"on_each_member's_sign": {"agree": 3, "disagree": 0}, "on_each_pair's_order": {"agree": 3, "disagree": 0}}, "HSE06-D3(BJ) against r²SCAN+rVV10": {"on_each_member's_sign": {"agree": 3, "disagree": 0}, "on_each_pair's_order": {"agree": 3, "disagree": 0}, "mean_difference": -0.0167, "mean_absolute_difference_as_percent_of_the_mean_size": 1.1, "mean_absolute_difference_in_changes_between_members_as_percent_of_their_mean_size": 1.4}, "rev-vdW-DF2 against r²SCAN+rVV10": {"on_each_member's_sign": {"agree": 3, "disagree": 0}, "on_each_pair's_order": {"agree": 3, "disagree": 0}, "mean_difference": 0.193, "mean_absolute_difference_as_percent_of_the_mean_size": 12.7, "mean_absolute_difference_in_changes_between_members_as_percent_of_their_mean_size": 6.9}, "RPBE against r²SCAN+rVV10": {"on_each_member's_sign": {"agree": 3, "disagree": 0}, "on_each_pair's_order": {"agree": 3, "disagree": 0}, "mean_difference": 0.543, "mean_absolute_difference_as_percent_of_the_mean_size": 35.7, "mean_absolute_difference_in_changes_between_members_as_percent_of_their_mean_size": 16.7}}}, {"quantity": "the reaction energy, in eV", "methods_and_checks": ["Plane-wave PAW DFT on slabs in the DFT code, with no zero-point terms. A learned potential proposed the structures, r²SCAN+rVV10 converged them, and any other method is a single point on those. This sort of step missed our check against measurements. Against 3 measured activation energies of hydrides' and HCl's sticking on Si(001) and Ge(001), with zero-point terms added and the lowest of our mechanisms for each, r²SCAN+rVV10 was off by 0.33 eV on average (98% of their mean size), and too low in each. On the same structures the error was 0.26 eV (77%) in HSE06-D3(BJ), 0.21 eV (62%) in rev-vdW-DF2, 0.19 eV (57%) in RPBE. An apparent activation energy of sticking is only a rough measure of the saddle's energy from the gas. RPBE has no dispersion term, so can put a state that dispersion binds, as it does a large adsorbed molecule, far too high. The methods' agreement is therefore also counted without it."], "members": [{"member": "AlN, at an adatom and the nearest rest atom (bare Al and bare N)", "r²SCAN+rVV10": -3.17, "HSE06-D3(BJ)": -3.24, "rev-vdW-DF2": -2.95, "RPBE": -2.73, "ωB97M-V": -3.27}, {"member": "GaN, at an adatom and the nearest rest atom (bare Ga and bare N)", "r²SCAN+rVV10": -2.85, "HSE06-D3(BJ)": -3.01, "rev-vdW-DF2": -2.58, "RPBE": -2.36}, {"member": "InN, at an adatom and the nearest rest atom (bare In and bare N)", "r²SCAN+rVV10": -2.45, "HSE06-D3(BJ)": -2.66, "rev-vdW-DF2": -2.16, "RPBE": -2.0}], "agreement": {"margin": 0.03, "all methods but RPBE": {"on_each_member's_sign": {"agree": 3, "disagree": 0}, "on_each_pair's_order": {"agree": 3, "disagree": 0}}, "all methods": {"on_each_member's_sign": {"agree": 3, "disagree": 0}, "on_each_pair's_order": {"agree": 3, "disagree": 0}}, "HSE06-D3(BJ) against r²SCAN+rVV10": {"on_each_member's_sign": {"agree": 3, "disagree": 0}, "on_each_pair's_order": {"agree": 3, "disagree": 0}, "mean_difference": -0.147, "mean_absolute_difference_as_percent_of_the_mean_size": 5.2, "mean_absolute_difference_in_changes_between_members_as_percent_of_their_mean_size": 19.4}, "rev-vdW-DF2 against r²SCAN+rVV10": {"on_each_member's_sign": {"agree": 3, "disagree": 0}, "on_each_pair's_order": {"agree": 3, "disagree": 0}, "mean_difference": 0.26, "mean_absolute_difference_as_percent_of_the_mean_size": 9.2, "mean_absolute_difference_in_changes_between_members_as_percent_of_their_mean_size": 9.7}, "RPBE against r²SCAN+rVV10": {"on_each_member's_sign": {"agree": 3, "disagree": 0}, "on_each_pair's_order": {"agree": 3, "disagree": 0}, "mean_difference": 0.46, "mean_absolute_difference_as_percent_of_the_mean_size": 16.3, "mean_absolute_difference_in_changes_between_members_as_percent_of_their_mean_size": 6.9}}}]}